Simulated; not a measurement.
{"formula": "K2BaMnV2O8", "space_group": "P-3m1", "property": "orbital make-up of the electronic states", "method": {"name": "r²SCAN+U (U = 1.7 eV on Mn and 1 eV on V), with Löwdin's projections of the states", "program": "our DFT code", "known_error": "In our tests on eleven compounds of Cr to Ni, VASP's U, which acts on other orbitals than our DFT code's, gave the d states 1 to 9 points more of the valence edge, in one made the lowest empty state another band's, and moved the d states' centre up by up to 0.4 eV and the anion's p down by up to 0.6 in the five where those were compared, while another choice of orbitals often changes a share by 10 to 60% of itself."}, "notes": ["Our DFT code projects the states on free atoms' orbitals, made orthogonal by Löwdin's method, and our own script averages over energy, so counts and shares are approximate.", "A shell's centre is the mean energy of the middle 80% of its filled states, over all its element's atoms, and its marks are the means around their 10% and 90% points. Its count includes its share of the bonds, so a formally empty shell has one too.", "What a shell has below the lowest energy that is counted, as in the 2s bands of N, O and F, is left out, so its count can be short.", "Energies are from the valence-band top, and states are counted down to −12 eV, or −17 for K 3p and Ba 5p. A shell may have gaps between its marks, so its centre is a mean and needn't be a level. Weight in a distant band can pull a mark far out, and the centre too.", "The U lowers the filled states of the shell that it acts on and raises the empty ones, so these figures depend on its size.", "The shares of the highest filled and the lowest empty state are means over any states that are degenerate with them. Those within 0.3 eV can differ, since a flatter band nearby can outweigh that state.", "The rest of the states lies in shells that aren't named, such as most elements' outer s, or in no orbital, as between the atoms. Most metals' empty p shells aren't projected on, so their neighbours' counts and shares take in part of that weight.", "The empty d shell of Ba is projected on for the shares, and not for the counts.", "The d shell of Ba is wide enough to take in part of the neighbours' states, so its weight in the filled states can be too high.", "These states are calculated without spin–orbit coupling, which would split Ba 5p.", "The remaining notes are on the crystal's structure and ground state.", "In our tests on oxides of divalent Mn or Ni, the gap in r²SCAN with a U was mostly too narrow, by up to 1.8 eV.", "r²SCAN+U can choose the wrong magnetic order, or give one to a crystal that really has none."], "caution": "The crystal's structure or ground state is in some doubt; see the notes after the results.", "values": {"filled_shells": {"K 3p": {"electrons_per_atom": 5.9, "centre_eV": -12.2, "lower_mark_eV": -12.3, "upper_mark_eV": -12.1}, "Ba 5p": {"electrons_per_atom": 5.9, "centre_eV": -11.42, "lower_mark_eV": -11.5, "upper_mark_eV": -11.1}, "Mn 3d": {"electrons_per_atom": 5.1, "centre_eV": -2.04, "lower_mark_eV": -4.5, "upper_mark_eV": -0.1}, "V 3d": {"electrons_per_atom": 3.0, "centre_eV": -3.81, "lower_mark_eV": -4.6, "upper_mark_eV": -2.7}, "O 2p": {"electrons_per_atom": 5.0, "centre_eV": -2.82, "lower_mark_eV": -4.4, "upper_mark_eV": -1.3}}, "shares_within_0.3_eV_of_the_valence_band_top_percent": {"Mn 3d": 55, "O 2p": 31, "V 3d": 7, "the rest": 6}, "shares_within_0.3_eV_of_the_conduction_band_bottom_percent": {"V 3d": 67, "O 2p": 23, "Mn 3d": 3, "Ba 5d": 1, "the rest": 6}, "shares_of_the_highest_filled_state_percent": {"Mn 3d": 54, "O 2p": 34, "V 3d": 7, "the rest": 5}, "shares_of_the_lowest_empty_state_percent": {"V 3d": 66, "O 2p": 17, "Mn 3d": 11, "Ba 5d": 2, "the rest": 3}, "other_spins_edge_below_the_valence_band_top_eV": 1.07, "other_spins_edge_above_the_conduction_band_bottom_eV": 0.12, "top_and_bottom_have_opposite_spins": true}, "structure": {"cell": {"a": 5.707, "c": 7.367}, "sites": [["K", "2d", "1/3", "2/3", 0.3442], ["Ba", "1a", 0, 0, 0], ["Mn", "1b", 0, 0, 0.5], ["V", "2d", "1/3", "2/3", 0.7695], ["O", "2d", "1/3", "2/3", 0.9968], ["O", "6i", 0.1697, 0.8303, 0.6877]], "relaxed_in": "r²SCAN+U (U = 1.7 eV on Mn and 1 eV on V)", "starting_structure": "a measured one from the Crystallography Open Database"}, "ground_state": {"method": "r²SCAN+U", "program": "our DFT code", "energy_above_hull_meV_per_atom": 0, "magnetic_order": "ferromagnetic", "kind_of_order_is_decided_in_this_method": false}, "notes_on_the_results": {"notes": ["The highest energy at which K 3p holds most of the states is −12.06 eV, and the next band begins 0.55 eV above that. The highest energy at which Ba 5p holds most of the states is −11.26 eV, and the next band begins 6.05 eV above that.", "The remaining notes are on the crystal's structure and ground state.", "The magnetic order is undecided, since the lowest states are too close to rank with confidence.", "The gap depends on the order: in r²SCAN+U and on the same k-points, another state, with opposed spins and no net moment, has a gap that is 0.05 eV wider."]}, "run_times": {"this_property": ["Our DFT code, r²SCAN+U single point with density of states, 2 runs (14 atoms, 100 k-points, 968-point k-mesh for the density of states, spin-polarised): 21 to 25 s each on 16 vCPUs (AMD EPYC).", "Of these, the runs added for the analysis of the shells (methods run: r²SCAN+U) used 5.6 vCPU-minutes.", "Of these, the runs added for the analysis of the band edges (methods run: r²SCAN+U) used 6.7 vCPU-minutes.", "A calculation may also rest on runs that weren't added for it."]}}